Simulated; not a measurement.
{"series": "Loss of X from RuX2 as a radical, in the gas", "what_changes": "the ligand X", "about": "These values are gathered from the members' own records, and the series may have further members that aren't given here. A pair of members is compared in the methods that have both. The methods disagree on it if two put it in opposite orders, each by more than any stated margin, and it's otherwise too close to tell if one is within that margin. Signs are counted likewise. A percentage is null where the mean size is within the margin. Agreement between methods doesn't show that they're right.", "quantities": [{"quantity": "the reaction's enthalpy at 298 K, in kJ/mol", "methods_and_checks": ["Single points, in Gaussian bases, on PBE0-D3(BJ) structures, with shared vibrational and spin–orbit terms. CCSD(T) is in a triple-zeta basis, with MP2's correction to quadruple zeta. A member may never have been made. The check that follows covers only the members that are marked as within it. On 30 measured transition metals' bond enthalpies (nearly all to F, Cl or methyl, and none of them to Zr or Hf), ωB97M-V is off by a mean of 18 kJ/mol (4.8%), and passes the marks that were set beforehand."], "members": [{"member": "RuCp2 (X = Cp)", "note": "ωB97M-V's reaction energy is 33 kJ/mol below CCSD(T)'s 634 (both electronic), so the main value is unsure. Its own record has more doubts.", "ωB97M-V": 579.8, "PBE0-D3(BJ)": 578.4, "r²SCAN-D4": 577.0, "ωB97M(2)": 631.3, "CCSD(T)": 612.6}, {"member": "Ru(MeCp)2 (X = MeCp, methylcyclopentadienyl)", "note": "ωB97M-V's reaction energy is 34 kJ/mol below CCSD(T)'s 623 (both electronic), so the main value is unsure. Its own record has more doubts.", "ωB97M-V": 570.1, "PBE0-D3(BJ)": 565.6, "r²SCAN-D4": 562.0, "ωB97M(2)": 621.6, "CCSD(T)": 604.5}, {"member": "Ru(EtCp)2 (X = EtCp, ethylcyclopentadienyl)", "note": "ωB97M-V's reaction energy is 34 kJ/mol below CCSD(T)'s 630 (both electronic), so the main value is unsure. Its own record has more doubts.", "ωB97M-V": 577.3, "PBE0-D3(BJ)": 571.1, "r²SCAN-D4": 566.2, "ωB97M(2)": 628.1, "CCSD(T)": 611.0}, {"member": "Ru(iPrCp)2 (X = iPrCp, isopropylcyclopentadienyl)", "note": "ωB97M-V's reaction energy is 33 kJ/mol below CCSD(T)'s 635 (both electronic), so the main value is unsure. Its own record has more doubts.", "ωB97M-V": 582.5, "PBE0-D3(BJ)": 575.6, "r²SCAN-D4": 570.7, "ωB97M(2)": 633.3, "CCSD(T)": 615.8}, {"member": "Ru(C5Me5)2 (X = C5Me5, pentamethylcyclopentadienyl)", "note": "The reaction energy by ωB97M(2) lies 52 kJ/mol outside the range of ωB97M-V, PBE0-D3(BJ) and r²SCAN-D4. Either side may be wrong, as where one determinant describes a species badly.", "ωB97M-V": 596.2, "PBE0-D3(BJ)": 580.0, "r²SCAN-D4": 566.2, "ωB97M(2)": 648.4}, {"member": "Ru(dmpd)2 (X = dmpd, 2,4-dimethylpentadienyl)", "note": "ωB97M-V's reaction energy is 32 kJ/mol below CCSD(T)'s 513 (both electronic), so the main value is unsure. Its own record has more doubts.", "ωB97M-V": 465.4, "PBE0-D3(BJ)": 449.7, "r²SCAN-D4": 444.6, "ωB97M(2)": 521.7, "CCSD(T)": 497.2}, {"member": "Ru(allyl)2 (X = allyl, allyl)", "note": "ωB97M-V's reaction energy is 25 kJ/mol below CCSD(T)'s 340 (both electronic), so the main value is unsure. In ωB97M-V the triplet of Ru(allyl)2 is only 9 kJ/mol higher, which is too little to be sure of its spin. The DFT code warned of allyl in CCSD(T) (reference not lowest), so that method's value is less sure.", "ωB97M-V": 303.4, "PBE0-D3(BJ)": 302.3, "r²SCAN-D4": 309.3, "ωB97M(2)": 343.4, "CCSD(T)": 328.7}, {"member": "RuF2 (X = F)", "note": "ωB97M-V's reaction energy is 26 kJ/mol below CCSD(T)'s 534 (both electronic), so the main value is unsure. RuF2 has a degenerate ground state, whose spin–orbit lowering (about 12 kJ/mol to first order) is treated only roughly, and may be missed in part or wholly. Every method shares that error. RuF has a degenerate ground state, whose spin–orbit lowering (about 17 kJ/mol to first order) is treated only roughly, and may be missed in part or wholly. Every method shares that error.", "ωB97M-V": 501.8, "PBE0-D3(BJ)": 512.8, "r²SCAN-D4": 540.1, "ωB97M(2)": 516.7, "CCSD(T)": 527.8}, {"member": "RuCl2 (X = Cl)", "note": "RuCl2 has a degenerate ground state, whose spin–orbit lowering (about 12 kJ/mol to first order) is treated only roughly, and may be missed in part or wholly. Every method shares that error. RuCl has a degenerate ground state, whose spin–orbit lowering (about 17 kJ/mol to first order) is treated only roughly, and may be missed in part or wholly. Every method shares that error. The DFT code warned of RuCl in CCSD(T) (reference not lowest), so that method's value is less sure.", "ωB97M-V": 384.9, "PBE0-D3(BJ)": 402.9, "r²SCAN-D4": 423.4, "ωB97M(2)": 397.9, "CCSD(T)": 400.3}, {"member": "RuBr2 (X = Br)", "note": "ωB97M-V's reaction energy is 29 kJ/mol below CCSD(T)'s 361 (both electronic), so the main value is unsure. RuBr2 has a degenerate ground state, whose spin–orbit lowering (about 12 kJ/mol to first order) is treated only roughly, and may be missed in part or wholly. Every method shares that error. RuBr has a degenerate ground state, whose spin–orbit lowering (about 18 kJ/mol to first order) is treated only roughly, and may be missed in part or wholly. Every method shares that error. The DFT code warned of RuBr in CCSD(T) (reference not lowest), so that method's value is less sure.", "ωB97M-V": 312.9, "PBE0-D3(BJ)": 341.4, "r²SCAN-D4": 362.0, "ωB97M(2)": 337.9, "CCSD(T)": 342.4}, {"member": "RuI2 (X = I)", "note": "ωB97M-V's reaction energy is 34 kJ/mol below CCSD(T)'s 304 (both electronic), so the main value is unsure. RuI2 has a degenerate ground state, whose spin–orbit lowering (about 12 kJ/mol to first order) is treated only roughly, and may be missed in part or wholly. Every method shares that error. RuI has a degenerate ground state, whose spin–orbit lowering (about 19 kJ/mol to first order) is treated only roughly, and may be missed in part or wholly. Every method shares that error. The DFT code warned of RuI in CCSD(T) (reference not lowest), so that method's value is less sure.", "ωB97M-V": 235.9, "PBE0-D3(BJ)": 270.6, "r²SCAN-D4": 287.4, "ωB97M(2)": 266.2, "CCSD(T)": 270.1}, {"member": "Ru(OAc)2 (X = OAc, acetato)", "ωB97M-V": 451.8, "PBE0-D3(BJ)": 439.2, "r²SCAN-D4": 441.6, "ωB97M(2)": 469.9}, {"member": "Ru(acac)2 (X = acac, acetylacetonato)", "note": "In ωB97M-V the quartet of Ru(acac) is only 12 kJ/mol higher, which is too little to be sure of its spin.", "ωB97M-V": 429.6, "PBE0-D3(BJ)": 439.9, "r²SCAN-D4": 461.9, "ωB97M(2)": 445.8}, {"member": "Ru(tfac)2 (X = tfac, trifluoroacetylacetonato)", "note": "In ωB97M-V the quartet of Ru(tfac) is only 9 kJ/mol higher, which is too little to be sure of its spin.", "ωB97M-V": 434.8, "PBE0-D3(BJ)": 443.3, "r²SCAN-D4": 462.3, "ωB97M(2)": 450.5}, {"member": "Ru(hfac)2 (X = hfac, hexafluoroacetylacetonato)", "note": "In ωB97M-V the quartet of Ru(hfac) is only 7 kJ/mol higher, which is too little to be sure of its spin.", "ωB97M-V": 441.3, "PBE0-D3(BJ)": 450.3, "r²SCAN-D4": 465.4, "ωB97M(2)": 456.1}, {"member": "Ru(thd)2 (X = thd, 2,2,6,6-tetramethyl-3,5-heptanedionato)", "note": "In ωB97M-V the quartet of Ru(thd) is only 13 kJ/mol higher, which is too little to be sure of its spin.", "ωB97M-V": 446.1, "PBE0-D3(BJ)": 458.2, "r²SCAN-D4": 480.4, "ωB97M(2)": 463.6}, {"member": "Ru(acnac)2 (X = acnac, 4-methylamino-3-penten-2-onato)", "ωB97M-V": 431.6, "PBE0-D3(BJ)": 435.3, "r²SCAN-D4": 436.7, "ωB97M(2)": 451.4}, {"member": "Ru(nacnac)2 (X = nacnac, N,N'-dimethyl-2,4-pentanediiminato)", "note": "In ωB97M-V the triplet of Ru(nacnac)2 is only 11 kJ/mol higher, which is too little to be sure of its spin.", "ωB97M-V": 406.7, "PBE0-D3(BJ)": 416.7, "r²SCAN-D4": 421.9, "ωB97M(2)": 455.9}, {"member": "Ru(Me-amd)2 (X = Me-amd, N,N'-dimethylacetamidinato)", "note": "The methods disagree on the spin of Ru(Me-amd): the doublet is lower in ωB97M(2). Every value is for the quartet.", "ωB97M-V": 428.2, "PBE0-D3(BJ)": 429.7, "r²SCAN-D4": 434.3, "ωB97M(2)": 461.7}, {"member": "Ru(iPr-fmd)2 (X = iPr-fmd, N,N'-diisopropylformamidinato)", "note": "The methods disagree on the spin of Ru(iPr-fmd): the doublet is lower in ωB97M(2). Every value is for the quartet.", "ωB97M-V": 427.4, "PBE0-D3(BJ)": 425.2, "r²SCAN-D4": 426.8, "ωB97M(2)": 456.6}, {"member": "Ru(iPr-amd)2 (X = iPr-amd, N,N'-diisopropylacetamidinato)", "note": "The methods disagree on the spin of Ru(iPr-amd): the doublet is lower in ωB97M(2). Every value is for the quartet.", "ωB97M-V": 426.0, "PBE0-D3(BJ)": 423.4, "r²SCAN-D4": 420.7, "ωB97M(2)": 453.8}, {"member": "Ru(guan)2 (X = guan, N,N'-diisopropyl-2-dimethylamidoguanidinato)", "note": "The methods disagree on the spin of Ru(guan): the quartet is lower in PBE0-D3(BJ) and r²SCAN-D4. Every value is for the doublet.", "ωB97M-V": 440.7, "PBE0-D3(BJ)": 440.1, "r²SCAN-D4": 433.4, "ωB97M(2)": 456.3}, {"member": "Ru(dmae)2 (X = dmae, 2-dimethylaminoethoxo)", "note": "In ωB97M-V the broken-symmetry singlet (a mixture of spins, with ⟨S²⟩ = 0.57 in ωB97M-V) of Ru(dmae)2 is only 9 kJ/mol higher, which is too little to be sure of its spin. In ωB97M-V the quartet of Ru(dmae) is only 11 kJ/mol higher, which is too little to be sure of its spin.", "ωB97M-V": 500.8, "PBE0-D3(BJ)": 483.6, "r²SCAN-D4": 472.4, "ωB97M(2)": 519.0}, {"member": "Ru(dmamp)2 (X = dmamp, 1-dimethylamino-2-methyl-2-propoxo)", "note": "In ωB97M-V the quartet of Ru(dmamp) is only 10 kJ/mol higher, which is too little to be sure of its spin.", "ωB97M-V": 507.2, "PBE0-D3(BJ)": 489.1, "r²SCAN-D4": 476.7, "ωB97M(2)": 525.7}, {"member": "Ru(mmp)2 (X = mmp, 1-methoxy-2-methyl-2-propoxo)", "ωB97M-V": 444.5, "PBE0-D3(BJ)": 423.8, "r²SCAN-D4": 425.6, "ωB97M(2)": 473.3}, {"member": "Ru(dmp)2 (X = dmp, 3-dimethylaminopropyl)", "note": "ωB97M-V's reaction energy is 35 kJ/mol below CCSD(T)'s 425 (both electronic), so the main value is unsure. In ωB97M-V the quartet of Ru(dmp) is only 19 kJ/mol higher, which is too little to be sure of its spin. CCSD(T) is unsure for Ru(dmp), whose T1 diagnostic is 0.049. Its own record has more doubts.", "ωB97M-V": 376.2, "PBE0-D3(BJ)": 370.4, "r²SCAN-D4": 375.0, "ωB97M(2)": 413.3, "CCSD(T)": 411.4}], "agreement": {"margin": 4.0, "all methods": {"on_each_member's_sign": {"agree": 26, "disagree": 0}, "on_each_pair's_order": {"agree": 250, "disagree": 37, "too_close_to_tell": 38}}, "PBE0-D3(BJ) against ωB97M-V": {"on_each_member's_sign": {"agree": 26, "disagree": 0}, "on_each_pair's_order": {"agree": 290, "disagree": 9, "too_close_to_tell": 26}, "mean_difference": 0.596, "mean_absolute_difference_as_percent_of_the_mean_size": 2.4, "mean_absolute_difference_in_changes_between_members_as_percent_of_their_mean_size": 16.1}, "r²SCAN-D4 against ωB97M-V": {"on_each_member's_sign": {"agree": 26, "disagree": 0}, "on_each_pair's_order": {"agree": 276, "disagree": 18, "too_close_to_tell": 31}, "mean_difference": 5.42, "mean_absolute_difference_as_percent_of_the_mean_size": 4.4, "mean_absolute_difference_in_changes_between_members_as_percent_of_their_mean_size": 28.9}, "ωB97M(2) against ωB97M-V": {"on_each_member's_sign": {"agree": 26, "disagree": 0}, "on_each_pair's_order": {"agree": 284, "disagree": 11, "too_close_to_tell": 30}, "mean_difference": 30.6, "mean_absolute_difference_as_percent_of_the_mean_size": 6.8, "mean_absolute_difference_in_changes_between_members_as_percent_of_their_mean_size": 17.3}, "CCSD(T) against ωB97M-V": {"on_each_member's_sign": {"agree": 11, "disagree": 0}, "on_each_pair's_order": {"agree": 52, "disagree": 1, "too_close_to_tell": 2}, "mean_difference": 30.1, "mean_absolute_difference_as_percent_of_the_mean_size": 6.8, "mean_absolute_difference_in_changes_between_members_as_percent_of_their_mean_size": 4.1}}}, {"quantity": "the length of the bond that breaks, in Å", "methods_and_checks": ["Relaxed in PBE0-D3(BJ), in the DFT code. On 33 measured gas-phase bond lengths, PBE0-D3(BJ) is off by a mean of 0.009 Å (0.5%), and passes the marks that were set beforehand."], "members": [{"member": "RuF2 (X = F)", "PBE0-D3(BJ)": 1.87}, {"member": "RuCl2 (X = Cl)", "PBE0-D3(BJ)": 2.234}, {"member": "RuBr2 (X = Br)", "PBE0-D3(BJ)": 2.371}, {"member": "RuI2 (X = I)", "PBE0-D3(BJ)": 2.556}]}]}